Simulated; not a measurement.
{"material": "amorphous B₂Ti₂O₇ on 4H-SiC", "family": "amorphous insulators on GaN and silicon carbide", "design": {"channel": "4H-SiC", "host": "B", "guest": "Ti", "share": 0.5, "nitrogen": 0}, "what": "band alignment of amorphous B₂Ti₂O₇ on 4H-SiC(0001)", "method": "The line-up is the mean of 10 stacks in r²SCAN, and the insulator's edges are the median of 6 vibrating cells in dielectric-dependent PBE0. All were quenched with the learned potential PET-MAD. The channel's edges are HSE06's, with spin–orbit coupling. The code is our DFT code, but for the channel's lattice and spin–orbit shift and the permittivity, which are VASP's. The interfaces are abrupt, with no interlayer. A stack has a gap if r²SCAN gives it over 0.3 eV at its one k-point. The others are averaged in, and the barriers are unsound if they are the majority. The optical permittivity is from r²SCAN in VASP.", "check_against_measurements": {"summary": "Barriers for holes were compared with 18 photoemission values from three groups, mostly of simple oxides on GaN. A change of insulator within one group's values was 0.63 eV off, against 1.03 eV for predicting no change, but among the metal oxides alone it was hardly better than predicting no change. Barriers for electrons failed the same check (1.6 eV off, no better than no change), and oxynitrides, the interface's own dipole and the other properties are unchecked.", "properties": {"barrier for holes": {"bar": "missed, with an error in a change of 0.63 eV, where 0.5 was allowed and predicting no change gives 1.03", "least_change_taken_as_resolved": "0.65 eV"}}, "failed": {"barrier for electrons": "an error in a change of 1.63 eV, against a bar of 0.50 and 1.60 for predicting no change"}}, "known_limit": "Against 12 measured cases on GaN and SiC, ten of this method's conduction edges were within about 0.8 eV, as often high as low. MgO's was about 3 eV too low, and that of an oxide of Al and Ti 1.5 eV too high. So a change in the barrier for electrons between insulators was no better than predicting none.", "caveats": ["By our own rule, a cell is partly crystallised if its cations' strongest Bragg peak is over half a perfect crystal's. Glassy ones have 0.15 to 0.4 of it, and some lie between.", "The hybrid's gaps of these glasses can miss those of real films by about 2 eV either way. Silica's is 9.9 eV against a measured 8.9 (Afanas'ev and Stesmans, 2000), and MgO's barriers on GaN are 2.3 eV for holes and 0.1 for electrons, against a measured 1.2 and 2.8 (Supardan and colleagues, 2019)."], "percent_of_stacks_with_a_gap": 100.0, "channel_gap_ev": 3.137, "values": {"electron_barrier_ev": 0.559, "hole_barrier_ev": 2.476, "insulator_gap_ev": 6.172, "density_g_cm3": 2.398, "optical_permittivity": 3.129}, "standard_errors_of_sampling": {"electron_barrier_ev": 0.154, "hole_barrier_ev": 0.18, "insulator_gap_ev": 0.203, "density_g_cm3": 0.074, "optical_permittivity": 0.089}, "partly_crystallised_but_counted_with_the_rest": {"stacks": "0 of 10", "cells_of_the_glass": "0 of 6"}, "definitions": "The barrier for holes is the channel's valence edge less the insulator's, and that for electrons is the insulator's conduction edge less the channel's. By our own rule, the glass's valence edge passes over one filled level for every 20 anions, which in oxides usually puts it 0.2 to 0.7 eV under the highest, and with nitrogen can put it further. Its conduction edge passes over up to as many empty levels that are spread over fewer than ten atoms.", "run_times": ["r²SCAN and HSE06 on the channel's crystal in our DFT code (8 atoms): 8 s on 16 vCPUs (Intel Xeon).", "melt, quench and vibrations of the glass with PET-MAD, 6 runs (110 atoms): 1,914 to 2,860 s each on 4 vCPUs (AMD EPYC).", "r²SCAN relaxation of the glass in our DFT code, 6 runs (110 atoms): 242 to 987 s each on 16 vCPUs (AMD EPYC, Intel Xeon).", "levels of the glass in our DFT code, once with HSE06 and twice with dielectric-dependent PBE0, 6 runs (110 atoms): 272 to 730 s each on 16 vCPUs (AMD EPYC, Intel Xeon).", "melt and quench of the insulator on the channel with PET-MAD, 10 runs (290 atoms): 755 to 3,116 s each on 16 vCPUs (AMD EPYC, Intel Xeon).", "r²SCAN relaxation of the stack in our DFT code, 10 runs (386 atoms): 198 to 792 s each on 16 vCPUs (Intel Xeon)."]}